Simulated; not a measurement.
{"conductor": "MoP (WC type)", "space_group": "P-6m2 (187)", "shape": "a free-standing (0001) film with both faces ending in Mo", "atoms_in_the_bare_cut's_repeat": "Mo3P2", "cover_on_the_upper_face": "F", "nominal_thickness_nm_at_r²SCAN's_lattice": 0.8, "series": ["The (0001) films of MoP (WC type) with both faces ending in Mo, with F on the upper face", "Covers on the 0.80 nm (0001) film of MoP (WC type) with both faces ending in Mo"], "about": "The ballistic conductance counts the channels that are open along the current, with the atoms at rest. It's the most that this perfect periodic structure could pass, with ideal contacts, and isn't a resistivity: a real line conducts far less once it's longer than a mean free path, and roughness can scatter its surface's states most.", "method": "Plane-wave PAW DFT in VASP, in r²SCAN, PBEsol, RPBE and PBEsol+SOC, at 450 eV, with the datasets F, P and Mo_pv, about 13 Å of vacuum and no dipole correction. The structure is r²SCAN's, and in PBEsol and RPBE it's scaled evenly to that method's own bulk volume, without being relaxed again. PBEsol+SOC adds spin–orbit coupling to PBEsol's converged potential, without further self-consistency. The self-consistent run, which gives the work function, has a Gaussian smearing of 0.06 eV, and k-points that span 60 Å or more. In its fixed potential we took the bands and their slopes at 1086 k-points in r²SCAN, on a mesh that is 3 times as fine near the Fermi level. Our own script then continued each level linearly across its cell of that mesh, found the chemical potential at 300 K, and averaged the number of open channels over the electrons' energies. The bulk's values are calculated likewise, along the same direction. The nominal thickness is that of a layer that holds the conductor's atoms at the bulk's mean volume for an atom. The adsorption energy is over the bare film and half of a molecule of F2, at 0 K and with no zero-point energy, so a negative one binds. 1 fΩ m² is 10⁻¹⁵ Ω m², and one quantum is 77.5 µS.", "structure_found_by": "It's a flat cut through the crystal. It keeps r²SCAN's bulk lattice along its plane, in the shortest repeat. PBEsol relaxed all its atoms, both as cut and from a shaken start with no symmetry. The shaken one ended no lower, to within 4 meV, so r²SCAN then relaxed the other. Longer repeats and other packings weren't searched, so it needn't be the lowest form, and a real film might reconstruct or break up. One F atom in each 2 of those repeats was then set on the upper face at 6 places in turn, and the whole film was shaken and relaxed in PBEsol. Those ended up to 0.30 eV apart, and r²SCAN relaxed the lowest, in any symmetry that it nearly had and that cost it no energy. It did the same for the next that was over 0.02 eV higher, and this is the lower of the two. Other coverages, other orders and starts beneath the face weren't tried. The cover has one atom in every 2 repeats of the bare film, or 5.5 per nm². It's perfectly ordered, so it changes the bands but scatters nothing. Its atoms lie 3.2 Å apart, in rows that are 5.6 Å apart and run at 60° to [11-20] and 30° to [1-100]. r²SCAN's relaxation has 0.1 eV of smearing, and k-points that span 40 Å or more. With those it also tried a start with parallel moments and one with mixed signs. No moment of 0.1 μB stayed that lowers the cell by 3 meV, so the final runs start with no spin. The bare film, with which it's compared, is magnetic.", "tests": "Our sums gave free electrons' exact conductance within 1% in one, two and three dimensions, but they can miscount at a node or a small gap, usually upwards, unless the mesh there is very fine. Several metals' bulk conductances are within about 1% of those that a second code, our DFT code, gave by another method, and CoSi's and CuAl2's within 3%. A finer mesh moved most tested bulks' by at most about 1%. In seven films, of Cu, Ru, Mo, NiAl, MoP, CoSi and NbAs, a cutoff of 600 eV, 5 Å more vacuum, denser k-points or a finer mesh for the bands moved r²SCAN's conductance by at most 1.1%, its excess energy by 0.4% and its work function by 0.03 eV (0.7%). ", "lab_check": "The conductance hasn't been checked against measurements. The work functions missed our check, on 24 clean faces of ten elements, in films of 1.5 nm or more, against Derry, Kern and Worth's recommended values (as arXiv:1902.07811 quotes them). On average r²SCAN's were 0.28 eV (5.9%) off, PBEsol's 0.20 eV (4.2%) and RPBE's 0.41 eV (8.7%), mostly too low, where our mark was 5%. Their changes between faces were 38 to 43% off, against a mark of 35%, though about 89% had the right sign.", "doubts": ["Some of these results are doubtful; see the notes after them."], "results": {"r²SCAN": {"ballistic_conductance_along": {"[11-20]": {"in_quanta_of_2e2_over_h_per_nm_of_width": 5.79, "per_area_of_the_cross_section_per_fOhm_m2": 0.564, "the_bulk's_per_fOhm_m2": 0.6, "over_the_bulk's": 0.941, "over_the_bare_film's": 0.81, "quanta_with_the_chemical_potential_shifted_by_eV": {"-0.2": 7.63, "-0.1": 6.73, "+0.1": 4.5, "+0.2": 4.41}, "conductivity_over_the_bulk's_if_all_states_had_one_lifetime": 0.348}, "[1-100]": {"in_quanta_of_2e2_over_h_per_nm_of_width": 6.47, "per_area_of_the_cross_section_per_fOhm_m2": 0.631, "the_bulk's_per_fOhm_m2": 0.593, "over_the_bulk's": 1.06, "over_the_bare_film's": 0.885, "quanta_with_the_chemical_potential_shifted_by_eV": {"-0.2": 8.47, "-0.1": 6.92, "+0.1": 5.58, "+0.2": 5.17}, "conductivity_over_the_bulk's_if_all_states_had_one_lifetime": 0.416}}, "density_of_states_at_the_chemical_potential_per_eV_and_atom_of_the_conductor": 1.02, "the_bulk's_density_of_states": 0.369, "mean_of_the_two_faces'_work_functions_eV": 4.4, "adsorption_energy_eV_per_atom": -4.33}, "PBEsol": {"lengths_scaled_by": 0.993, "ballistic_conductance_along": {"[11-20]": {"in_quanta_of_2e2_over_h_per_nm_of_width": 6.81, "per_area_of_the_cross_section_per_fOhm_m2": 0.669, "the_bulk's_per_fOhm_m2": 0.628, "over_the_bulk's": 1.07, "over_the_bare_film's": 0.644, "quanta_with_the_chemical_potential_shifted_by_eV": {"-0.2": 7.95, "-0.1": 7.42, "+0.1": 5.54, "+0.2": 5.27}, "conductivity_over_the_bulk's_if_all_states_had_one_lifetime": 0.445}, "[1-100]": {"in_quanta_of_2e2_over_h_per_nm_of_width": 7.48, "per_area_of_the_cross_section_per_fOhm_m2": 0.734, "the_bulk's_per_fOhm_m2": 0.62, "over_the_bulk's": 1.18, "over_the_bare_film's": 0.699, "quanta_with_the_chemical_potential_shifted_by_eV": {"-0.2": 8.61, "-0.1": 7.54, "+0.1": 6.44, "+0.2": 5.92}, "conductivity_over_the_bulk's_if_all_states_had_one_lifetime": 0.509}}, "density_of_states_at_the_chemical_potential_per_eV_and_atom_of_the_conductor": 1.02, "the_bulk's_density_of_states": 0.384, "mean_of_the_two_faces'_work_functions_eV": 4.41, "adsorption_energy_eV_per_atom": -4.15}, "RPBE": {"lengths_scaled_by": 1.0061, "ballistic_conductance_along": {"[11-20]": {"in_quanta_of_2e2_over_h_per_nm_of_width": 6.46, "per_area_of_the_cross_section_per_fOhm_m2": 0.626, "the_bulk's_per_fOhm_m2": 0.604, "over_the_bulk's": 1.04, "over_the_bare_film's": 0.639, "quanta_with_the_chemical_potential_shifted_by_eV": {"-0.2": 7.98, "-0.1": 7.22, "+0.1": 5.14, "+0.2": 5.06}, "conductivity_over_the_bulk's_if_all_states_had_one_lifetime": 0.421}, "[1-100]": {"in_quanta_of_2e2_over_h_per_nm_of_width": 7.16, "per_area_of_the_cross_section_per_fOhm_m2": 0.693, "the_bulk's_per_fOhm_m2": 0.597, "over_the_bulk's": 1.16, "over_the_bare_film's": 0.698, "quanta_with_the_chemical_potential_shifted_by_eV": {"-0.2": 8.73, "-0.1": 7.4, "+0.1": 6.07, "+0.2": 5.7}, "conductivity_over_the_bulk's_if_all_states_had_one_lifetime": 0.487}}, "density_of_states_at_the_chemical_potential_per_eV_and_atom_of_the_conductor": 1.11, "the_bulk's_density_of_states": 0.408, "mean_of_the_two_faces'_work_functions_eV": 4.2, "adsorption_energy_eV_per_atom": -3.81}, "PBEsol+SOC": {"lengths_scaled_by": 0.993, "ballistic_conductance_along": {"[11-20]": {"in_quanta_of_2e2_over_h_per_nm_of_width": 6.78, "per_area_of_the_cross_section_per_fOhm_m2": 0.665, "the_bulk's_per_fOhm_m2": 0.627, "over_the_bulk's": 1.06, "over_the_bare_film's": 0.658, "quanta_with_the_chemical_potential_shifted_by_eV": {"-0.2": 7.88, "-0.1": 7.35, "+0.1": 5.51, "+0.2": 5.21}, "conductivity_over_the_bulk's_if_all_states_had_one_lifetime": 0.439}, "[1-100]": {"in_quanta_of_2e2_over_h_per_nm_of_width": 7.4, "per_area_of_the_cross_section_per_fOhm_m2": 0.727, "the_bulk's_per_fOhm_m2": 0.619, "over_the_bulk's": 1.17, "over_the_bare_film's": 0.711, "quanta_with_the_chemical_potential_shifted_by_eV": {"-0.2": 8.51, "-0.1": 7.47, "+0.1": 6.39, "+0.2": 5.89}, "conductivity_over_the_bulk's_if_all_states_had_one_lifetime": 0.503}}, "density_of_states_at_the_chemical_potential_per_eV_and_atom_of_the_conductor": 1.02, "the_bulk's_density_of_states": 0.385}}, "agreement_on_the_conductance_per_area": {"[11-20]": {"range_across_methods_as_percent_of_their_mean": 17, "it_is": "above the bulk's in some methods, and below it in others"}, "[1-100]": {"range_across_methods_as_percent_of_their_mean": 15, "it_is": "above the bulk's in every method"}}, "inside_the_film": {"about": "In r²SCAN. The shares of the conductance along [11-20] weigh each state by its projections on the atoms' spheres, which favour d orbitals.", "layers": 5, "spacings_of_the_top_layers_in_the_bulk_and_here_A": [[1.59, 1.438], [1.59, 1.645], [1.59, 1.669]], "the_cover": {"atoms_per_nm2": 5.5, "height_over_the_conductor's_highest_atom_A": 1.45, "bonds_within_1.25_times_its_shortest_A": {"Mo": [2.23, 2.23, 2.33]}, "percent_of_the_conductance": 0.8}, "percent_of_the_conductance_by_layer_from_the_top": [["Mo2", 34.8], ["P2", 0.8], ["Mo2", 30.9], ["P2", 1.0], ["Mo2", 31.8]]}, "structure_in_r²SCAN": {"repeat_A": [[4.8539, 2.8024, 0.0], [-1.618, 2.8024, 0.0]], "currents'_directions": {"[11-20]": [1.0, 0.0, 0.0], "[1-100]": [0.0, -1.0, 0.0]}, "atoms_A": [["Mo", -0.007, 0.011, 7.561], ["P", 1.615, 0.947, 8.986], ["Mo", 0.014, 0.023, 10.612], ["P", 1.558, 0.914, 12.425], ["Mo", -0.23, -0.118, 13.694], ["Mo", 1.604, 2.809, 7.568], ["P", 3.212, 3.737, 8.963], ["Mo", 1.593, 2.802, 10.676], ["P", 3.272, 3.772, 12.153], ["Mo", 1.853, 2.952, 13.761], ["F", 3.095, 1.801, 15.211]]}, "notes_on_the_results": {"doubts": ["Of the bare film. It has moments in r²SCAN, unlike the bulk in these runs. r²SCAN tends to overestimate a metal's moments, so they may be too large or spurious.", "Of the bare film. The methods differ by over half on the largest moment, which is part of their spread."]}, "run_times": ["r²SCAN relaxation of a bulk crystal, in VASP, 4 runs (1 to 2 atoms): 13 to 80 s each on 16 vCPUs (AMD EPYC).", "r²SCAN bands of a bulk crystal, in VASP (2 atoms): 307 s on 16 vCPUs (AMD EPYC).", "PBEsol relaxation of a bulk crystal, in VASP, 4 runs (1 to 2 atoms): 6 to 25 s each on 16 vCPUs (AMD EPYC).", "PBEsol bands of a bulk crystal, in VASP (2 atoms): 85 s on 16 vCPUs (Intel Xeon).", "RPBE relaxation of a bulk crystal, in VASP, 4 runs (1 to 2 atoms): 9 to 28 s each on 16 vCPUs (AMD EPYC).", "RPBE bands of a bulk crystal, in VASP (2 atoms): 112 s on 16 vCPUs (AMD EPYC).", "PBEsol bands with spin–orbit coupling of a bulk crystal, in VASP (2 atoms): 344 s on 16 vCPUs (AMD EPYC).", "PBEsol relaxation of a film, in VASP, 10 runs (5 to 11 atoms): 47 to 1,797 s each on 16 vCPUs (AMD EPYC, Intel Xeon).", "r²SCAN relaxation of a film, in VASP, 4 runs (5 to 11 atoms): 129 to 1,352 s each on 16 vCPUs (AMD EPYC).", "r²SCAN single point of a film, in VASP, 9 runs (5 to 11 atoms): 277 to 1,724 s each on 16 vCPUs (AMD EPYC, Intel Xeon).", "r²SCAN bands of a film, in VASP, 2 runs (5 to 11 atoms): 3,010 to 7,390 s each on 16 vCPUs (AMD EPYC).", "r²SCAN single point of a bulk crystal, in VASP, 2 runs (1 to 2 atoms): 17 to 59 s each on 16 vCPUs (AMD EPYC, Intel Xeon).", "PBEsol bands of a film, in VASP, 2 runs (5 to 11 atoms): 1,839 to 2,585 s each on 16 vCPUs (AMD EPYC).", "PBEsol single point of a film, in VASP, 3 runs (5 atoms): 99 to 324 s each on 16 vCPUs (AMD EPYC, Intel Xeon).", "PBEsol single point of a bulk crystal, in VASP, 2 runs (1 to 2 atoms): 12 to 16 s each on 16 vCPUs (AMD EPYC, Intel Xeon).", "RPBE bands of a film, in VASP, 2 runs (5 to 11 atoms): 1,174 to 4,141 s each on 16 vCPUs (AMD EPYC).", "RPBE single point of a film, in VASP, 3 runs (5 atoms): 124 to 252 s each on 16 vCPUs (AMD EPYC).", "RPBE single point of a bulk crystal, in VASP, 2 runs (1 to 2 atoms): 9 to 16 s each on 16 vCPUs (AMD EPYC).", "PBEsol bands with spin–orbit coupling of a film, in VASP, 2 runs (5 to 11 atoms): 2,036 to 20,025 s each on 16 vCPUs (AMD EPYC, Intel Xeon).", "r²SCAN relaxation of a molecule, in VASP, 2 runs (2 atoms): 22 to 31 s each on 16 vCPUs (AMD EPYC).", "r²SCAN single point of a molecule, in VASP (2 atoms): 42 s on 16 vCPUs (AMD EPYC).", "PBEsol relaxation of a molecule, in VASP, 2 runs (2 atoms): 6 to 47 s each on 16 vCPUs (AMD EPYC).", "PBEsol single point of a molecule, in VASP (2 atoms): 12 s on 16 vCPUs (AMD EPYC).", "RPBE relaxation of a molecule, in VASP, 2 runs (2 atoms): 8 to 17 s each on 16 vCPUs (AMD EPYC).", "RPBE single point of a molecule, in VASP (2 atoms): 12 s on 16 vCPUs (AMD EPYC)."]}